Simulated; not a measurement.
{"formula": "CdBeS2", "space_group": "Pmc2_1", "property": "Raman spectrum", "method": {"name": "harmonic modes at Γ, from force constants, Born charges and Raman tensors by perturbation theory in r²SCAN, with Placzek's formula for a powder's areas at 532 nm and 300 K, off resonance", "program": "The DFT code, with our own scripts for the modes, their symmetries and their areas", "known_error": "In our tests on 40 insulators, half of 110 measured Raman lines were met within 1.4%, and nine in ten within 7%; the line of largest area was the one that is measured strongest in 8 of 10 crystals (whose spectra we took from memory), and no efficiency was set against a measured one."}, "notes": ["Strongest means of largest area. Widths aren't calculated, and a narrow line may stand taller.", "Only a few kinds of bond are examined in naming a mode's motion, so it may also stretch others.", "Stability away from Γ wasn't calculated.", "The remaining notes are on the crystal's structure and ground state.", "The gap in r²SCAN is typically 20 to 30% too narrow, by our tests."], "caution": "Some of these results are doubtful; see the notes after them.", "values": {"lines_allowed_by_symmetry": 21, "strongest_line_cm-1": 294, "strongest_line_percent_of_area": 28, "strongest_line_efficiency_1e-9_per_cm_per_sr": 270, "total_efficiency_1e-9_per_cm_per_sr": 980, "lines": [{"frequency_cm-1": 54, "symmetry": "A2", "area_percent_of_strongest": 48, "kinetic_energy_and_motion": "Cd 87%"}, {"frequency_cm-1": 67, "symmetry": "A1", "area_percent_of_strongest": 14, "kinetic_energy_and_motion": "Cd 79%, S 19%"}, {"frequency_cm-1": 92, "symmetry": "B2", "area_percent_of_strongest": 6, "kinetic_energy_and_motion": "Cd 86%"}, {"frequency_cm-1": 114, "symmetry": "B1", "area_percent_of_strongest": 16, "kinetic_energy_and_motion": "S 55%, Cd 30%, Be 16%"}, {"frequency_cm-1": 133, "symmetry": "A2", "area_percent_of_strongest": 38, "kinetic_energy_and_motion": "S 84%, Be 16%"}, {"frequency_cm-1": 159, "symmetry": "A1", "area_percent_of_strongest": 21, "kinetic_energy_and_motion": "S 56%, Cd 30%"}, {"frequency_cm-1": 195, "symmetry": "B2", "area_percent_of_strongest": 3, "kinetic_energy_and_motion": "S 58%, Cd 34%"}, {"frequency_cm-1": 253, "symmetry": "A1", "area_percent_of_strongest": "<1", "kinetic_energy_and_motion": "S 71%, Cd 25%"}, {"frequency_cm-1": 254, "symmetry": "A2", "area_percent_of_strongest": 3, "kinetic_energy_and_motion": "S 87%"}, {"frequency_cm-1": 265, "symmetry": "B1", "area_percent_of_strongest": 2, "kinetic_energy_and_motion": "S 90%"}, {"frequency_cm-1": 279, "symmetry": "B2", "area_percent_of_strongest": 3, "kinetic_energy_and_motion": "S 82%, Cd 16%"}, {"frequency_cm-1": 294, "symmetry": "A1", "area_percent_of_strongest": 100, "kinetic_energy_and_motion": "S 94%"}, {"frequency_cm-1": 313, "symmetry": "B2", "area_percent_of_strongest": "<1", "kinetic_energy_and_motion": "S 97%"}, {"frequency_cm-1": 327, "symmetry": "A1", "area_percent_of_strongest": 97, "kinetic_energy_and_motion": "S 96%"}, {"frequency_cm-1": 344, "symmetry": "B2", "area_percent_of_strongest": 1, "kinetic_energy_and_motion": "S 97%"}, {"frequency_cm-1": 398, "symmetry": "B1", "area_percent_of_strongest": "<1", "kinetic_energy_and_motion": "Be 79%, S 21%; stretches Be–S"}, {"frequency_cm-1": 406, "symmetry": "A2", "area_percent_of_strongest": 3, "kinetic_energy_and_motion": "Be 84%, S 16%; stretches Be–S"}, {"frequency_cm-1": 505, "symmetry": "A1", "area_percent_of_strongest": 2, "kinetic_energy_and_motion": "Be 84%, S 16%; stretches Be–S"}, {"frequency_cm-1": 512, "symmetry": "B2", "area_percent_of_strongest": 2, "kinetic_energy_and_motion": "Be 91%; stretches Be–S"}, {"frequency_cm-1": 519, "symmetry": "A1", "area_percent_of_strongest": 2, "kinetic_energy_and_motion": "Be 86%; stretches Be–S"}, {"frequency_cm-1": 570, "symmetry": "B2", "area_percent_of_strongest": 2, "kinetic_energy_and_motion": "Be 90%; stretches Be–S"}], "optical_modes_by_where_symmetry_allows_them": {"Raman": "4A2", "Raman and infrared": "7A1 + 3B1 + 7B2"}, "mean_electronic_permittivity": 5.31}, "structure": {"cell": {"a": 3.695, "b": 6.698, "c": 6.224}, "sites": [["Cd", "2a", 0, 0.1755, 0], ["Be", "2b", 0.5, 0.3453, 0.4942], ["S", "2a", 0, 0.193, 0.4058], ["S", "2b", 0.5, 0.3787, 0.8335]], "relaxed_in": "r²SCAN", "starting_structure": "a calculated one from the Alexandria database"}, "ground_state": {"method": "r²SCAN", "program": "dft", "energy_above_hull_meV_per_atom": 63, "magnetic_order": "none"}, "notes_on_the_results": {"notes": ["The line at 327 cm⁻¹ is 97% as strong as the strongest, so a small error could make them change places.", "In the vibration at 294 cm⁻¹, with the largest move of an atom taken as 0.1 Å, the first-order changes of length include +0.02 to +0.03 Å for Be–S (2.10 to 2.18 Å long) and −0.11 to +0.01 Å for Cd–S (2.52 to 2.54 Å long).", "For the three strongest lines, the sites with at least 15% of the kinetic energy are: S1 (68%) and S2 (26%) in the A1 line at 294 cm⁻¹; S2 (48%) and S1 (47%) in the A1 line at 327 cm⁻¹; Cd (87%) in the A2 line at 54 cm⁻¹. An element's sites are numbered in the structure's order.", "With a least direct gap of only 2.70 eV in r²SCAN, the Raman strengths are rough, and in our test a gap of 1.2 eV gave ZnO the wrong strongest line. They grow fast as a gap narrows, so any error in the gap shows in them, and a laser of 2.33 eV that is near the real gap, or above it, gives other strengths, by resonance.", "Polar modes are given at their transverse frequencies, with only the Raman area that is scattered within about 15 cm⁻¹ of those. Their longitudinal and oblique waves scatter at other frequencies, up to 610 cm⁻¹, and are left out of the lines, the total and the shares."]}, "run_times": {"this_property": ["r²SCAN DFPT Γ-point phonons, permittivity and Born charges with their ground state (8 atoms, 90 k-points, further k-points of its own for the field's response): 23 s on 16 vCPUs (Intel Xeon).", "r²SCAN DFPT Raman tensors and χ⁽²⁾ with their ground state (8 atoms, 96 k-points, 270-point k-mesh for the density and further k-points of its own for the field's response): 1.8 min on 16 vCPUs (Intel Xeon).", "Together these used 34 vCPU-minutes."]}}